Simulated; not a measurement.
{"formula": "Ni4As3SeS4", "space_group": "R3", "property": "relaxed structure and formation energy", "method": {"name": "r²SCAN", "program": "dft", "known_error": "On magnetic metals in our tests, it missed measured formation enthalpies by 0.08 eV per atom and volumes by 2% on average. Its competing phases and elements may have used any of our builds. Put on one zero, their energies agreed within 0.13 meV per atom in nine of ten, but about one magnetic run in fifty ended in another state."}, "notes": ["A learned potential took the relaxation's first steps, and DFT finished it. No distortion of lower symmetry was looked for, except any that an order of spins or orbitals brings, so the crystal may be unstable against one.", "The hull is built from a list of measured and predicted phases of these elements, in the same method. Most of those were relaxed by a learned potential and then loosely by DFT, which in a few left the potential's cell as it was.", "In our tests the cohesive energies of 22 transition metals missed by 0.4 eV per atom on average, and a compound carries its elements' errors in proportion.", "The states at the Fermi level are averaged over about 0.1 eV.", "A label such as Ni1 counts that element's sites, in the structure's order.", "Our list of phases has no other structure of this formula, so none was compared.", "r²SCAN can give a metal moments that are too large, or that the real one lacks, and can choose the wrong order."], "caution": "Some of these results are doubtful; see the notes after them.", "structure": {"cell": {"a": 8.118, "c": 9.862}, "sites": [["Ni", "3a", 0, 0, 0], ["Ni", "9b", 0.0087, 0.509, 0.995], ["As", "9b", 0.0124, 0.2547, 0.8686], ["Se", "3a", 0, 0, 0.6091], ["S", "3a", 0, 0, 0.3806], ["S", "9b", 0.0931, 0.6815, 0.7907]], "relaxed_in": "r²SCAN", "before_relaxation": {"source": "a calculated one, made by putting other elements into a structure from the Materials Project or the Crystallography Open Database and relaxing it with the learned potential PET-OMat", "space_group": "R3", "cell": {"a": 8.086, "c": 9.903}, "sites": [["Ni", "3a", 0, 0, 0], ["Ni", "9b", 0.0104, 0.512, 0.9928], ["As", "9b", 0.0071, 0.2531, 0.8666], ["Se", "3a", 0, 0, 0.6123], ["S", "3a", 0, 0, 0.3749], ["S", "9b", 0.0915, 0.6791, 0.7882]]}}, "values": {"formation_energy_eV_per_atom": -0.354, "energy_above_hull_meV_per_atom": 29, "cohesive_energy_eV_per_atom": 3.82, "band_gap_eV": 0.0, "states_at_fermi_level_per_eV_per_atom": 0.31, "unenhanced_sommerfeld_coefficient_mJ_per_K2_per_mol_of_atoms": 0.74, "density_g_per_cm3": 5.9, "volume_Å3_per_atom": 15.64, "magnetic_order": "ferrimagnetic", "kind_of_order_is_decided_in_this_method": false, "net_moment_μB_per_formula_unit": 0.97, "dimensions_of_bonding": 3, "is_polar": true, "nearest_neighbours_Å": {"Se–S": 2.25, "As–S": 2.29, "Ni–S": 2.34}, "neighbours": {"Ni1": "3 S at 2.36 Å and 3 As at 2.40 Å [NiS₃As₃ octahedron, angles 85 to 95°]", "Ni2": "3 S (1 at 2.34, 1 at 2.35 and 1 at 2.39 Å), 2 As at 2.42 and 2.43 Å and 1 Se at 2.46 Å [NiS₃As₂Se octahedron, angles 84 to 95°]", "As": "1 S at 2.29 Å and 3 Ni (1 at 2.40, 1 at 2.42 and 1 at 2.43 Å)", "Se": "1 S at 2.25 Å and 3 Ni at 2.46 Å", "S1": "1 Se at 2.25 Å and 3 Ni at 2.34 Å", "S2": "1 As at 2.29 Å and 3 Ni (1 at 2.35, 1 at 2.36 and 1 at 2.39 Å)"}, "shortest_distances_of_other_pairs_Å": {"Ni–Ni": 3.95}, "lowest_mixture_of_other_formulas": [{"formula": "NiAsS", "space_group": "P2_13", "share_of_atoms": 0.688, "formation_energy_eV_per_atom": -0.381, "structure_is_from": "the Materials Project"}, {"formula": "Ni3S4", "space_group": "Fd-3m", "share_of_atoms": 0.182, "formation_energy_eV_per_atom": -0.484, "structure_is_from": "the Materials Project"}, {"formula": "NiSe2", "space_group": "Pa-3", "share_of_atoms": 0.078, "formation_energy_eV_per_atom": -0.325, "structure_is_from": "the Materials Project"}, {"formula": "As2Se3", "space_group": "P2_1/c", "share_of_atoms": 0.052, "formation_energy_eV_per_atom": -0.141, "structure_is_from": "the Materials Project"}], "energy_above_that_mixture_meV_per_atom": 29}, "notes_on_the_results": {"notes": ["Through its 3 S, each Ni shares corners with 6 Ni (Ni–S–Ni 115 to 116°). That count leaves out As and Se.", "The formation energy is relative to ferromagnetic fcc Ni, black As (not its usual form), trigonal Se and orthorhombic S₈.", "The magnetic order is undecided, since most of the net moment is that of Ni spins, alone or in chains or layers, on which the other spins' couplings largely cancel, and no order was obtained that differs only in that these alternate.", "A non-collinear magnetic order, of which none was calculated, is likely to be lower.", "In its magnetic order, a distortion strains the crystal by up to 0.3%, which is averaged out in the structure that is given."]}, "run_times": {"relaxation_and_ground_state": ["The learned potential PET-OMat, first guess at the structure, which DFT may not use (12 atoms): 10 s on 4 vCPUs (AMD EPYC).", "r²SCAN single point, 12 runs: from 10 s (12 atoms, 196 k-points, light settings) to 6.6 min (24 atoms, 98 k-points, spin-polarised, light settings) on 4 vCPUs, summing to 31 min.", "r²SCAN single point, 3 runs (spin-polarised): from 18 s (24 atoms, 98 k-points, light settings) to 41 s (12 atoms, 432 k-points) on 16 vCPUs (AMD EPYC), summing to 81 s.", "r²SCAN relaxation, 2 runs (12 atoms, 250 k-points, spin-polarised): 38 s (5 steps) and 40 s (6 steps) on 16 vCPUs.", "r²SCAN single point with band energies (12 atoms, 432 k-points, bands at 516 k-points, spin-polarised): 77 s on 16 vCPUs (AMD EPYC).", "Together these used 3.2 vCPU-hours."]}}